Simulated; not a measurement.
{"reaction": "[Ni(H₂O)₆]²⁺ + H₂P₂O₇²⁻ ⇌ [Ni(H₂P₂O₇)(H₂O)₅] + H₂O", "what": "Binding of H₂P₂O₇²⁻, to give Ni(II) with 1 × pyrophosphate, at a net charge of 0", "ligand": {"name": "pyrophosphate", "as_a_neutral_molecule": "H₄P₂O₇", "SMILES_without_its_movable_protons,_and_with_its_donors_numbered": "[O-:1]P([O-:2])(=[O:3])OP([O-:4])([O-:5])=[O:6]"}, "about": "An equilibrium in water at 25 °C and infinite dilution, of the sort that decides what wet etches, cleans and polishes dissolve and keep in solution. A complex here has one central atom, and is given in its lowest form found, with whatever number of bound waters that has. Ions and ligands are crossed to fill series, so many of these species would really precipitate, polymerise or react further, or form too slowly to be seen, and none of that is considered.", "series": ["Binding of H₂P₂O₇²⁻, to give M(II) with 1 × pyrophosphate, at a net charge of 0", "Binding of L, with a charge of −2, to give Ni(II) with 1 × L, at a net charge of 0", "Binding of H₂P₂O₇²⁻, to give Ni(II) with n × pyrophosphate, at a net charge of +2 − 2n"], "method": {"solvent": "There are two models of the water, both inside a continuum. The fuller one gives each solute 12 explicit outer waters, beyond any that are bound to its centre. The other has no outer waters. The continuum has no hydrogen bonds, and hydrates small or highly charged ions too weakly, so without outer waters a reaction that neutralises charge is often too favourable by many powers of ten.", "structures": "The learned potential OrbMol-v2, with a cheap continuum and corrections from DFT, searched the number of bound waters, the donors, the protons' places, the shape and the conformation. The lowest forms were then relaxed in B3LYP-D4 by PySCF, in C-PCM water with SMD's radii, with def2-SVP on H to F, def2-TZVP on heavier atoms (less the main groups' f functions), and diffuse functions on N, chalcogens and halogens. They were ranked by their free energy in ωB97M-V, the main method, less 8 kJ/mol for each bound water, which is our estimate of its gain from outer waters. The lowest was given outer waters, as were any close second and any likely form with one or two more bound waters, which may last only among outer ones. The lowest of those was then taken, by that method and the potential's vibrations, or by DFT's own where those were in doubt. It's used in every method. The model with no outer waters uses the form from which that cluster was begun, which needn't be its own lowest. Except under its clusters, a species is described below as it is with no outer waters.", "outer_waters": "The learned potential searched about 250 arrangements of the outer waters on that form, and B3LYP-D4 relaxed the whole of the likeliest cluster in which the solute keeps its protons and ligands. Its vibrations are from one-sided differences of DFT's forces, less the potential's estimate of their anharmonic error. A solute X has the chemical potential of X(H₂O)₁₂, less that of (H₂O)₁₂ at a twelfth of the liquid's concentration. One minimum so stands for the liquid's many arrangements. Bound waters may come off as it relaxes, which leaves more than 12 outer ones, and those further ones are subtracted at water's own chemical potential. The solute's conformation isn't searched again among the waters, so it may keep an inner hydrogen bond that they would really open. A free ligand, or an ion with only water's ligands, usually has the mean of two or three independent searches. Any CCSD(T) value with outer waters is ωB97M-V's, plus what CCSD(T) changes in the reaction without them, in which each proton is for this counted as H₃O⁺ less H₂O. There is none if a species has another form among the waters.", "free_energies": "All methods share the terms for nuclear motion: a rigid rotor with B3LYP-D4's unscaled harmonic vibrations, from differences of its forces, with Grimme's free-rotor entropy for modes under about 100 cm⁻¹. Small imaginary wavenumbers, which waters' nearly free turns often give, count as real. The terms include the spin's multiplicity and the symmetry number, which for a complex and its clusters is that of its donors on the nearest ideal polyhedron, halved if it's chiral and its ligand isn't. A linear complex has the whole molecule's, if that is larger. Other forms, conformers and orbital degeneracy aren't counted. Solutes are at 1 mol/L, and water is the pure liquid.", "open_forms": "Where one of the free ligand's lowest forms was closed by a hydrogen bond from an acidic OH, its open conformers were searched too, and the lowest was also given outer waters, unless it lay far higher.", "energies": "Final energies are single points by PySCF, in the def2-TZVPD basis with density fitting, in SMD's continuum of water at 25 °C, with SMD18's radii for Br and I and at least 2 Å for each metal. Elements past Kr have def2's scalar-relativistic core potentials, and there is no other relativity, no spin–orbit coupling and no counterpoise correction. The second continuum is C-PCM, with 1.2 times the van der Waals radii (1.32 Å for H, and at least 2.4 Å for metals) and no surface tensions. The values in a vacuum are on the same structures. There most ions with two or more negative charges don't bind their last electrons, which only the basis holds in. Open shells are unrestricted. Several fillings of the centre's open shell were tried where its levels lie close. ", "water": "With outer waters, a water molecule's chemical potential is the step from (H₂O)₁₂ to (H₂O)₁₃, by the means of about 16 searches of each. Without them, it's that of one molecule in the continuum, at 55.34 mol/L.", "properties": "Charges, spins and Wiberg's bond orders are of ωB97M-V's orbitals in SMD, in intrinsic atomic orbitals that are built on the free atoms' Hartree–Fock orbitals. The frontier levels are that calculation's too, where the lowest empty one is often a diffuse state, and the dipole is about the centre of mass.", "tests": "Of 464 species that were searched again with twice the starts, 13 came out over 14 kJ/mol lower with outer waters, which is 2.5 powers of ten in a constant, and 13 as much higher. The largest fall was 25 kJ/mol. Of 925 searches of outer waters on ions that had several, 1 ended over 25 kJ/mol above their middle one, or the lower of two. Such a stray is left out, but wouldn't be noticed in a complex with a ligand, which nearly always has only one. In 189 reactions with no outer waters, ωB97M-V/def2-QZVPPD was 2.9 kJ/mol from the main method on average (4.2% of their free energies' mean size). In 189 reactions with no outer waters, ωB97M-V by Psi4 was 0.9 kJ/mol from the main method on average (1.3% of their free energies' mean size).", "runs": "The runs below include those on rival forms, whose warnings needn't apply to the forms that are used."}, "results": [{"model": "with 12 outer waters", "equation": "[Ni(H₂O)₆]²⁺ + H₂P₂O₇²⁻ ⇌ [Ni(H₂P₂O₇)(H₂O)₅] + H₂O", "known_error": "Against 553 binding constants that were measured, or follow from measured constants, ωB97M-V's values with 12 outer waters were 2.5 powers of ten off on average (50% of their mean size), with a mean error of +1.8. The other methods' average misses were: PBE0-D3(BJ) 3.3, r²SCAN-D4 2.9, CCSD(T) 2.5 (on 131). Between like-charged cases that differ only in the ion or the ligand, the 2741 changes were off by 67% of their measured mean size, and 92% of the 1754 of a power of ten or more had the right sign. Within one oxidation state, the 2708 changes were off by 67% of their measured mean size, and 92% of the 1736 of a power of ten or more had the right sign. The check of ωB97M-V, whose marks were 2 powers of ten, 50% and 85%, was missed. For the 172 with a ligand that we class, like this one, as binding by two donors, the mean error was +2.3, with a standard deviation of 1.8. For the 77 with this case's charges, the mean error was +2.1, with a standard deviation of 2.1. For the 43 with this ion, the mean error was +3.4, with a standard deviation of 2.5. For the 2 with this ligand, the mean error was +4.5.", "scatter": "Independent searches of one solute's outer waters scatter by about 6 kJ/mol, which here is a standard deviation of about 1.3 in the value.", "log₁₀ K of binding": {"ωB97M-V": 5.3, "PBE0-D3(BJ)": 6.5, "r²SCAN-D4": 6.0}, "agreement": "The 3 methods agree in sign, and span 1.2, or 23% of ωB97M-V's value. They share the structures and the model of the water, whose errors aren't in that spread."}, {"model": "with no outer waters", "equation": "[Ni(H₂O)₆]²⁺ + H₂P₂O₇²⁻ ⇌ [Ni(H₂P₂O₇)(H₂O)₅] + H₂O", "known_error": "Against 553 binding constants that were measured, or follow from measured constants, ωB97M-V's values with no outer waters were 9.3 powers of ten off on average (185% of their mean size), with a mean error of +9.3. The other methods' average misses were: PBE0-D3(BJ) 10.0, r²SCAN-D4 10.1, LC-ωPBE-D3(BJ) 10.4, CCSD(T) 9.1 (on 188). Between like-charged cases that differ only in the ion or the ligand, the 2741 changes were off by 121% of their measured mean size, and 93% of the 1754 of a power of ten or more had the right sign. Within one oxidation state, the 2708 changes were off by 120% of their measured mean size, and 93% of the 1736 of a power of ten or more had the right sign. The check of ωB97M-V, whose marks were 2 powers of ten, 50% and 85%, was missed. For the 172 with a ligand that we class, like this one, as binding by two donors, the mean error was +9.8, with a standard deviation of 4.6. For the 77 with this case's charges, the mean error was +10.2, with a standard deviation of 3.4. For the 43 with this ion, the mean error was +9.3, with a standard deviation of 5.4. For the 2 with this ligand, the mean error was +19.2.", "log₁₀ K of binding": {"ωB97M-V": 11.4, "PBE0-D3(BJ)": 12.3, "r²SCAN-D4": 12.7, "LC-ωPBE-D3(BJ)": 11.9}, "agreement": "The 4 methods agree in sign, and span 1.3, or 11% of ωB97M-V's value. They share the structures and the model of the water, whose errors aren't in that spread.", "in_another_continuum": {"ωB97M-V in C-PCM": 17.6}}], "free_energy's_parts_kJ_per_mol": {"ωB97M-V energy in a vacuum": -1650.9, "ωB97M-V SMD solvation": 1549.4, "B3LYP-D4 nuclear motion, with spin and symmetry": 36.4, "total with no outer waters": -65.1, "ωB97M-V change to the model with outer waters": 34.9, "total with 12 outer waters": -30.2}, "species": [{"species": "[Ni(H₂O)₆]²⁺", "spin": "triplet", "spins_tried": ["triplet"], "ωB97M-V_⟨S²⟩": 2.003, "coordination_number": 6, "shape": "octahedral", "bonds_to_the_centre": [{"donor": "H₂O", "B3LYP-D4_lengths_Å": [2.083, 2.084, 2.085, 2.086, 2.086, 2.088], "ωB97M-V_bond_orders": [0.17, 0.17, 0.17, 0.17, 0.17, 0.16]}], "ωB97M-V_charges_e": {"Ni": 1.42, "H₂O, on average": 0.1}, "ωB97M-V_spin_on_the_centre": 1.78, "most_positive_proton": {"on": "O", "ωB97M-V_charge_e": 0.436, "B3LYP-D4_bond_length_Å": 0.972}, "ωB97M-V_levels_eV": {"highest filled": -11.33, "lowest empty": 0.349}, "ωB97M-V_dipole_D": 3.65, "ωB97M-V_SMD_solvation_energy_kJ_per_mol": -916.6, "B3LYP-D4_zero_point_energy_kJ_per_mol": 390.5, "B3LYP-D4_symmetric_stretch_of_the_bonds_to_the_centre_cm⁻¹": 361, "symmetry_number": 24, "searched": {"relaxations by the learned potential": 264, "constitutions ranked by DFT": 7, "forms that DFT began to relax": 5}, "its_clusters_with_outer_waters": [{"hydrogen_bonds_given_to_the_outer_waters": 12, "hydrogen_bonds_taken_from_them": 6, "ωB97M-V_charge_on_them_e": 0.51, "B3LYP-D4_bonds_to_the_centre_Å": {"H₂O": [2.1, 2.103, 2.104, 2.112, 2.113, 2.114]}, "ωB97M-V_chemical_potential_less_that_with_no_outer_waters_kJ_per_mol": -19.2}, {"hydrogen_bonds_given_to_the_outer_waters": 12, "hydrogen_bonds_taken_from_them": 5, "ωB97M-V_charge_on_them_e": 0.55, "B3LYP-D4_bonds_to_the_centre_Å": {"H₂O": [2.098, 2.099, 2.101, 2.102, 2.119, 2.124]}, "ωB97M-V_chemical_potential_less_that_with_no_outer_waters_kJ_per_mol": -19.9}, {"hydrogen_bonds_given_to_the_outer_waters": 12, "hydrogen_bonds_taken_from_them": 5, "ωB97M-V_charge_on_them_e": 0.56, "B3LYP-D4_bonds_to_the_centre_Å": {"H₂O": [2.079, 2.094, 2.108, 2.108, 2.121, 2.14]}, "ωB97M-V_chemical_potential_less_that_with_no_outer_waters_kJ_per_mol": -19.3}]}, {"species": "H₂P₂O₇²⁻", "spin": "singlet", "the_ligands'_movable_protons_are_on": {"phosphoryl O": 2}, "most_positive_proton": {"on": "O", "ωB97M-V_charge_e": 0.428, "B3LYP-D4_bond_length_Å": 0.972}, "ωB97M-V_most_negative_donor's_charge_e": -1.14, "ωB97M-V_levels_eV": {"highest filled": -9.952, "lowest empty": 0.912}, "ωB97M-V_dipole_D": 10.64, "ωB97M-V_SMD_solvation_energy_kJ_per_mol": -898.4, "B3LYP-D4_zero_point_energy_kJ_per_mol": 131.8, "symmetry_number": 2, "searched": {"relaxations by the learned potential": 440, "constitutions ranked by DFT": 2, "forms that DFT began to relax": 4}, "other_forms": [{"form": "H₂P₂O₇²⁻", "spin": "singlet", "the_ligands'_movable_protons_are_on": {"phosphoryl O": 2}, "conformation": "closed by a hydrogen bond from an acidic OH to another of its oxygens", "free_energy_above_it_with_no_outer_waters_kJ_per_mol": {"ωB97M-V": -12.5, "PBE0-D3(BJ)": -14.8, "r²SCAN-D4": -15.2, "LC-ωPBE-D3(BJ)": -12.5}}], "forms_compared_with_outer_waters": {"about": "Each is from its own search, and as DFT left it. Their free energies are by ωB97M-V and the learned potential's vibrations, and are unsure by about 10 kJ/mol. ", "forms": [{"form": "H₂P₂O₇²⁻", "spin": "singlet", "the_ligands'_movable_protons_are_on": {"phosphoryl O": 2}, "free_energy_kJ_per_mol": 0}, {"form": "H₂P₂O₇²⁻", "spin": "singlet", "the_ligands'_movable_protons_are_on": {"phosphoryl O": 2}, "conformation": "closed by a hydrogen bond from an acidic OH to another of its oxygens", "free_energy_kJ_per_mol": 14}]}, "its_clusters_with_outer_waters": [{"hydrogen_bonds_given_to_the_outer_waters": 2, "hydrogen_bonds_taken_from_them": 11, "ωB97M-V_charge_on_them_e": -0.43, "ωB97M-V_chemical_potential_less_that_with_no_outer_waters_kJ_per_mol": -61.5}, {"hydrogen_bonds_given_to_the_outer_waters": 2, "hydrogen_bonds_taken_from_them": 11, "ωB97M-V_charge_on_them_e": -0.42, "ωB97M-V_chemical_potential_less_that_with_no_outer_waters_kJ_per_mol": -47.9}, {"hydrogen_bonds_given_to_the_outer_waters": 2, "hydrogen_bonds_taken_from_them": 12, "ωB97M-V_charge_on_them_e": -0.45, "ωB97M-V_chemical_potential_less_that_with_no_outer_waters_kJ_per_mol": -57.3}]}, {"species": "[Ni(H₂P₂O₇)(H₂O)₅]", "spin": "triplet", "spins_tried": ["triplet"], "ωB97M-V_⟨S²⟩": 2.003, "coordination_number": 6, "shape": "octahedral", "opposite_each_other": ["H₂O and H₂O", "H₂O and H₂O", "H₂O and phosphoryl O of H₂P₂O₇"], "bonds_to_the_centre": [{"donor": "phosphoryl O of H₂P₂O₇", "B3LYP-D4_lengths_Å": [2.057], "ωB97M-V_bond_orders": [0.18]}, {"donor": "H₂O", "B3LYP-D4_lengths_Å": [2.093, 2.094, 2.099, 2.101, 2.102], "ωB97M-V_bond_orders": [0.16, 0.17, 0.17, 0.16, 0.17]}], "ωB97M-V_charges_e": {"Ni": 1.4, "H₂P₂O₇": -1.66, "H₂O, on average": 0.05}, "ωB97M-V_spin_on_the_centre": 1.78, "the_ligands'_movable_protons_are_on": {"phosphoryl O": 2}, "most_positive_proton": {"on": "O", "ωB97M-V_charge_e": 0.435, "B3LYP-D4_bond_length_Å": 0.974}, "ωB97M-V_levels_eV": {"highest filled": -10.527, "lowest empty": 0.536}, "ωB97M-V_dipole_D": 16.88, "ωB97M-V_SMD_solvation_energy_kJ_per_mol": -234.8, "B3LYP-D4_zero_point_energy_kJ_per_mol": 470.2, "symmetry_number": 4, "searched": {"relaxations by the learned potential": 264, "constitutions ranked by DFT": 32, "forms that DFT began to relax": 9}, "other_forms": [{"form": "[Ni(H₂P₂O₇)(H₂O)₄]", "spin": "triplet", "shape": "octahedral", "donors": {"phosphoryl O of H₂P₂O₇": 2, "H₂O": 4}, "the_ligands'_movable_protons_are_on": {"phosphoryl O": 2}, "free_energy_above_it_with_no_outer_waters_kJ_per_mol": {"ωB97M-V": -12.1, "PBE0-D3(BJ)": -6.9, "r²SCAN-D4": -6.8, "LC-ωPBE-D3(BJ)": -10.6}}], "B3LYP-D4_harmonic_wavenumbers_cm⁻¹": "44 61 72 80 83 100 114 120 123 135 146 161 165 174 188 192 209 242 248 262 272 293 305 307 339 342 345 353 372 403 409 440 448 451 470 479 484 497 517 558 573 596 602 611 674 690 826 837 860 884 924 941 1000 1004 1068 1093 1201 1216 1572 1592 1594 1600 1635 3276 3357 3364 3736 3748 3749 3752 3796 3800 3801 3820 3823", "B3LYP-D4_atoms_Å": "Ni 0.000 0.000 0.000; O -0.745 0.208 1.906; P -0.077 1.024 2.985; O 0.524 2.328 2.589; O -1.104 1.296 4.174; O 1.073 0.114 3.659; P 1.169 -1.518 3.732; O 2.422 -1.679 4.714; O 1.637 -2.014 2.392; O -0.087 -2.057 4.318; O 0.277 2.078 -0.143; O -1.989 0.018 -0.652; O 2.019 -0.134 0.538; O 0.527 -0.189 -2.025; O -0.044 -2.083 0.251; H 0.385 2.383 0.794; H -1.548 0.501 4.521; H 2.222 -1.500 5.649; H -0.503 2.546 -0.482; H -2.146 0.535 -1.459; H -2.581 0.397 0.018; H 2.079 -0.795 1.278; H 2.391 0.692 0.884; H 0.525 -1.114 -2.322; H 1.428 0.127 -2.201; H 0.474 -2.245 1.081; H -0.940 -2.409 0.432", "forms_compared_with_outer_waters": {"about": "Each is from its own search, and as DFT left it. Their free energies are by ωB97M-V and the learned potential's vibrations, and are unsure by about 10 kJ/mol. ", "forms": [{"form": "[Ni(H₂P₂O₇)(H₂O)₅]", "spin": "triplet", "shape": "octahedral", "donors": {"phosphoryl O of H₂P₂O₇": 1, "H₂O": 5}, "the_ligands'_movable_protons_are_on": {"phosphoryl O": 2}, "free_energy_kJ_per_mol": 0}, {"form": "[Ni(H₂P₂O₇)(H₂O)₄]", "spin": "triplet", "shape": "octahedral", "donors": {"phosphoryl O of H₂P₂O₇": 2, "H₂O": 4}, "the_ligands'_movable_protons_are_on": {"phosphoryl O": 2}, "free_energy_kJ_per_mol": 7}]}, "its_clusters_with_outer_waters": [{"hydrogen_bonds_given_to_the_outer_waters": 8, "hydrogen_bonds_taken_from_them": 9, "ωB97M-V_charge_on_them_e": 0.16, "B3LYP-D4_bonds_to_the_centre_Å": {"phosphoryl O of H₂P₂O₇": [2.08], "H₂O": [2.088, 2.101, 2.105, 2.109, 2.122]}, "ωB97M-V_chemical_potential_less_that_with_no_outer_waters_kJ_per_mol": -49.1}], "the_first_cluster's_B3LYP-D4_atoms_Å": "Ni 0.000 0.000 0.000; O -0.940 -0.140 1.850; P -0.480 0.480 3.149; O 0.064 1.877 3.059; O -1.638 0.473 4.208; O 0.667 -0.471 3.763; P 0.974 -2.059 3.533; O 1.808 -2.397 4.821; O 1.806 -2.180 2.279; O -0.306 -2.837 3.566; O -0.047 2.099 0.195; O -1.862 -0.229 -0.915; O 1.957 0.042 0.773; O 0.769 0.209 -1.967; O 0.212 -2.090 -0.037; H -0.107 2.268 1.159; H -2.048 -0.438 4.421; H 2.723 -1.954 4.895; H -0.813 2.566 -0.232; H -1.972 0.363 -1.688; H -2.615 -0.055 -0.294; H 2.041 -0.734 1.375; H 2.225 0.830 1.317; H 0.842 -0.658 -2.397; H 1.701 0.567 -1.928; H 0.850 -2.305 0.679; H -0.632 -2.484 0.302; O 4.166 -1.330 4.965; H 4.442 -1.431 4.018; H 4.122 -0.373 5.121; O 2.661 2.212 2.233; H 1.754 2.228 2.615; H 2.634 2.841 1.484; O -1.902 -3.148 1.323; H -1.372 -3.035 2.148; H -2.590 -2.467 1.380; O -3.585 0.136 1.145; H -2.728 -0.031 1.594; H -3.673 1.121 1.174; O 2.312 3.422 -0.310; H 1.402 3.048 -0.233; H 2.206 4.324 -0.647; O 3.252 1.102 -1.510; H 3.161 0.581 -0.687; H 3.049 2.018 -1.208; O -2.520 -1.890 4.758; H -3.278 -2.145 4.210; H -1.739 -2.357 4.361; O -1.435 1.483 -3.067; H -0.529 1.135 -2.904; H -1.614 1.371 -4.012; O 4.540 -1.896 2.338; H 4.725 -1.144 1.755; H 3.567 -2.042 2.259; O -1.913 3.803 3.072; H -1.162 3.165 3.095; H -1.517 4.650 2.819; O -2.035 3.307 -1.161; H -1.841 4.221 -1.418; H -1.903 2.759 -1.973; O -3.648 2.884 1.102; H -3.161 3.046 0.267; H -3.041 3.216 1.806"}], "run_times": ["a search by a learned potential (OrbMol-v2, with a cheap continuum), with single points by B3LYP-D4 in C-PCM water in PySCF, 2 runs (3 to 19 atoms): 18 to 114 s each on 8 vCPUs (AMD EPYC, Intel Xeon).", "relaxation of the likeliest forms by B3LYP-D4 in C-PCM water, in PySCF, 3 runs (11 to 19 atoms): 53 to 481 s each on 8 vCPUs (AMD EPYC).", "a search by a learned potential (OrbMol-v2, with a cheap continuum), with single points and forces by B3LYP-D4 in C-PCM water in PySCF (19 atoms): 189 s on 8 vCPUs (AMD EPYC).", "relaxation of the likeliest forms by B3LYP-D4 in C-PCM water, in PySCF (3 atoms): 17 s on 4 vCPUs (AMD EPYC).", "vibrations by B3LYP-D4 in C-PCM water, in PySCF (3 atoms): 5 s on 4 vCPUs (AMD EPYC).", "def2-TZVPD single points in PySCF, in four functionals in SMD water, and in ωB97M-V also in C-PCM and a vacuum, 8 runs (3 to 19 atoms): 11 to 470 s each on 4 vCPUs (AMD EPYC).", "vibrations by B3LYP-D4 in C-PCM water, in PySCF, 3 runs (11 to 19 atoms): 110 to 258 s each on 16 vCPUs (AMD EPYC).", "a search of outer waters by a learned potential (OrbMol-v2, with a cheap continuum), 11 runs (47 to 63 atoms): 605 to 1,319 s each on 32 vCPUs (AMD EPYC, Intel Xeon).", "relaxation with outer waters by B3LYP-D4 in C-PCM water, in PySCF, 9 runs (47 to 55 atoms): 502 to 1,260 s each on 16 vCPUs (AMD EPYC, Intel Xeon).", "vibrations with outer waters by B3LYP-D4 in C-PCM water, in PySCF, 22 runs (47 to 63 atoms): 1,202 to 3,691 s each on 32 vCPUs (AMD EPYC, Intel Xeon).", "def2-TZVPD single points in PySCF, in three functionals in SMD water, 9 runs (47 to 55 atoms): 880 to 1,486 s each on 16 vCPUs (AMD EPYC, Intel Xeon).", "a search by a learned potential (OrbMol-v2, with a cheap continuum), with single points by B3LYP-D4 in C-PCM water in PySCF (11 atoms): 107 s on 16 vCPUs (AMD EPYC).", "a search by a learned potential (OrbMol-v2, with a cheap continuum), with single points and forces by B3LYP-D4 in C-PCM water in PySCF, 2 runs (11 to 27 atoms): 88 to 1,425 s each on 16 vCPUs (AMD EPYC).", "relaxation of the likeliest forms by B3LYP-D4 in C-PCM water, in PySCF (27 atoms): 2,223 s on 16 vCPUs (Intel Xeon).", "def2-TZVPD single points in PySCF, in four functionals in SMD water, and in ωB97M-V also in C-PCM and a vacuum, 4 runs (24 to 27 atoms): 910 to 1,732 s each on 8 vCPUs (AMD EPYC).", "vibrations by B3LYP-D4 in C-PCM water, in PySCF, 2 runs (24 to 27 atoms): 784 to 1,097 s each on 32 vCPUs (AMD EPYC, Intel Xeon).", "relaxation with outer waters by B3LYP-D4 in C-PCM water, in PySCF, 2 runs (60 to 63 atoms): 1,653 to 2,273 s each on 32 vCPUs (AMD EPYC, Intel Xeon).", "def2-TZVPD single points in PySCF, in three functionals in SMD water, 2 runs (60 to 63 atoms): 1,981 to 2,127 s each on 32 vCPUs (AMD EPYC)."]}